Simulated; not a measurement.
{"formula": "Fe11Ga13O32", "space_group": "P-1", "property": "Bader charges", "method": {"name": "r²SCAN+U (U = 2.5 eV on Fe), with Bader's analysis of the density", "program": "our DFT code", "known_error": "In our tests on over 100 crystals, our DFT code's and VASP's mean charges of an element differed by 0.01 e in the median, and by about 0.3 e at most, in perchlorates, where our DFT code's match a calculation with all the electrons."}, "notes": ["Sites are numbered by element in the order of the structure's list, and are given only where an element's atoms differ by 0.05 e or more.", "A Bader charge is not an oxidation state: in a salt it's usually smaller, and in an alloy it also counts how the atoms share the space.", "Our own script averages the atoms' charges, and gives any maximum of the density on a bond between two like atoms of a non-metal or metalloid to those atoms.", "The remaining notes are on the crystal's structure and ground state.", "In our tests on oxides, the gap in r²SCAN with a U missed measured ones by 0.5 eV on average, and was about as often too wide as too narrow.", "r²SCAN+U can choose the wrong magnetic order, or give one to a crystal that really has none.", "With a U, an order of the d orbitals can distort a crystal far more than it really does."], "caution": "The crystal's structure or ground state is in some doubt; see the notes after the results.", "values": {"mean_charges_e": {"Fe": 1.6, "Ga": 1.95, "O": -1.34}, "charges_of_unlike_sites_e": {"Fe1": 1.89, "Fe2": 1.5, "Fe3": 1.89, "Fe4": 1.46, "Fe5": 1.46, "Fe6": 1.53, "Ga1": 1.99, "Ga2": 1.93, "Ga3": 2.0, "Ga4": 1.93, "Ga5": 2.0, "Ga6": 1.93, "Ga7": 1.93}, "mean_basin_volumes_Å3": {"Fe": 8.4, "Ga": 8.2, "O": 12.2}}, "structure": {"cell": {"a": 5.838, "b": 5.885, "c": 19.864, "alpha": 82.14, "beta": 81.63, "gamma": 60.85}, "sites": [["Fe", "1a", 0, 0, 0], ["Fe", "2i", 0.1264, 0.1212, 0.1234], ["Fe", "2i", 0.1265, 0.6253, 0.6255], ["Fe", "2i", 0.3752, 0.8766, 0.8755], ["Fe", "2i", 0.3772, 0.8766, 0.3738], ["Fe", "2i", 0.3807, 0.3736, 0.3742], ["Ga", "1h", 0.5, 0.5, 0.5], ["Ga", "2i", 0.0922, 0.0954, 0.7231], ["Ga", "2i", 0.1274, 0.6223, 0.1241], ["Ga", "2i", 0.1481, 0.1625, 0.5282], ["Ga", "2i", 0.2514, 0.2519, 0.2489], ["Ga", "2i", 0.3363, 0.3557, 0.9708], ["Ga", "2i", 0.4061, 0.3998, 0.7806], ["O", "2i", 0.0442, 0.5605, 0.813], ["O", "2i", 0.0488, 0.0801, 0.818], ["O", "2i", 0.0602, 0.0837, 0.3089], ["O", "2i", 0.0639, 0.5513, 0.3109], ["O", "2i", 0.1675, 0.1976, 0.9374], ["O", "2i", 0.1797, 0.1894, 0.4337], ["O", "2i", 0.1827, 0.7021, 0.9397], ["O", "2i", 0.209, 0.6702, 0.4401], ["O", "2i", 0.3013, 0.3253, 0.066], ["O", "2i", 0.3061, 0.8029, 0.0619], ["O", "2i", 0.309, 0.8063, 0.5607], ["O", "2i", 0.3107, 0.3309, 0.5605], ["O", "2i", 0.4166, 0.4447, 0.1874], ["O", "2i", 0.4263, 0.4374, 0.686], ["O", "2i", 0.4282, 0.9543, 0.1909], ["O", "2i", 0.4505, 0.9188, 0.6928]], "relaxed_in": "r²SCAN+U (U = 2.5 eV on Fe)", "starting_structure": "a calculated one from the Materials Project"}, "ground_state": {"method": "r²SCAN+U", "program": "our DFT code", "energy_above_hull_meV_per_atom": 16, "magnetic_order": "ferrimagnetic", "kind_of_order_is_decided_in_this_method": false}, "notes_on_the_results": {"notes": ["The remaining notes are on the crystal's structure and ground state.", "The crystal's relaxation began in space group C2/m with 56 atoms in the primitive cell, and didn't keep that symmetry.", "The magnetic order is undecided, since the lowest states are too close to rank with confidence.", "The gap depends on the order: in r²SCAN+U and on the same k-points, another state, with a net moment of 47.0 μB per formula unit, has a gap that is 0.07 eV narrower."]}, "run_times": {"this_property": ["Our DFT code, r²SCAN+U single point with Bader charges (56 atoms, 84 k-points, spin-polarised): 14 min on 16 vCPUs (AMD EPYC)."]}}